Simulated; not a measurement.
{"material": "amorphous Ta₇₈Zn₁₂Al₁₀ oxide", "family": "optical oxide films and glasses", "design": {"base": "Ta", "second": "Zn", "second_percent": 12, "third": "Al", "third_percent": 10, "fourth": null, "fourth_percent": 0}, "nominal_atomic_percent": {"Al": 3.11, "O": 68.94, "Ta": 24.22, "Zn": 3.73}, "method": "One cell of this glass, which learned potentials quenched from the melt and DFT then relaxed. One cell's values scatter about the glass's. Springs kept the hot anions from pairing. So fast a quench leaves more disorder than a real glass has, and the composition may really crystallise or unmix. VASP then calculated the cells in r²SCAN+rVV10 at one k-point, without spin. A cell counts as relaxed if no force is over 0.15 eV/Å. A learned potential proposes how the ions follow a strain or a field, and directions in which it slides are pinned. That can leave one cell's modulus a fifth too high. The moduli are Voigt's averages, an upper bound. Neighbours are counted within 1.32 times the cation's usual distance to its three nearest anions, and their means are over the cations. The mean bond length averages each kind of bond's median. The formation energy is from the elements' crystals and molecules, whose runs had their own cutoff and k-meshes, with no correction. The electrons' responses are plain r²SCAN's. The spectrum is of independent electrons on a finer mesh, with the empty bands raised by HSE06's shift. Tauc's line is fitted where α is 30,000 to 200,000 per cm, and no gap is given where it ends well below the cells' lowest transitions. The index is at 633 nm, from ε∞ in a finite field, with that spectrum's dispersion.", "check_against_measurements": {"summary": "Against measurements on dense films and bulk glasses of oxides and oxynitrides, this method's mean error, and its root-mean-square error in a change, were: density 1% low and 5% (45 cases); Young's modulus 18% low and 21% (29 cases); index 1% high and 3% (34 cases); dielectric constant κ 3% low and 37% (76 cases); Tauc gap 13% low and 23% (31 cases, and 1 with no value). Over amorphous materials of all sorts, they were 1% high and 2% for 50 bond lengths, and 1% high and 13% for 53 coordination numbers. No formation energy or thermal conductivity was compared.", "properties": {"density": {"bar": "met", "least_change_taken_as_resolved": "12%"}, "Young's modulus": {"bar": "missed, with an error in a change of 21% (23% among films), against a bar of 11% and 64% for predicting no change", "least_change_taken_as_resolved": "26%"}, "refractive index": {"bar": "missed, with an error in a change of 4.1% among films, against a bar of 3.5% and 19% for predicting no change", "least_change_taken_as_resolved": "7%"}, "dielectric constant κ": {"bar": "missed, with an error in a change of 37% (45% among films), against a bar of 15% and 90% for predicting no change", "least_change_taken_as_resolved": "57%"}, "Tauc gap": {"bar": "missed, with an error in a change of 23%, against a bar of 9% and 39% for predicting no change", "least_change_taken_as_resolved": "26%"}, "mean bond length": {"bar": "missed, with an error in a change of 2.7% among films, against a bar of 2% and 22% for predicting no change", "least_change_taken_as_resolved": "4%"}, "mean coordination number": {"bar": "missed, with an error in a change of 13% (15% among films), against a bar of 10% and 69% for predicting no change", "least_change_taken_as_resolved": "17%"}}}, "atoms_in_the_cell": {"Al": 3, "O": 71, "Ta": 25, "Zn": 4}, "density_g_per_cm3": 7.254, "youngs_modulus_gpa": 103.088, "mean_coordination": 5.406, "mean_bond_length_angstrom": 1.95, "formation_energy_ev_per_atom": -2.939, "static_dielectric_constant": 18.203, "refractive_index": 2.073, "tauc_gap_ev": 4.754, "bulk_modulus_gpa": 77.671, "shear_modulus_gpa": 40.307, "electronic_dielectric_constant": 4.125, "hse06_gap_between_levels_at_gamma_ev": 4.8, "failures": [], "structure_from_the_learned_potential": {"cubic_cell_side_angstrom": 11.157, "positions_angstrom": {"Al": [[10.978, 1.031, 2.495], [4.756, 3.425, 7.31], [8.618, 0.885, 4.92]], "O": [[3.703, 0.151, 8.195], [3.715, 2.946, 8.698], [2.426, 4.646, 10.5], [0.163, 4.62, 9.414], [10.262, 9.893, 10.289], [6.89, 8.072, 1.131], [3.147, 2.035, 3.356], [4.337, 8.584, 10.026], [0.917, 2.719, 7.546], [9.089, 9.791, 1.491], [8.866, 7.628, 3.007], [1.673, 4.326, 4.228], [4.946, 8.147, 3.925], [10.941, 9.151, 4.074], [2.517, 8.711, 7.055], [4.753, 6.712, 6.201], [6.113, 10.489, 0.996], [8.52, 1.021, 7.712], [0.137, 0.408, 0.876], [1.428, 8.863, 1.675], [3.662, 2.56, 0.418], [8.374, 6.1, 7.512], [7.35, 5.431, 2.188], [1.798, 1.553, 9.843], [5.623, 3.618, 3.576], [4.696, 9.746, 6.1], [10.282, 1.674, 9.569], [9.568, 3.552, 7.546], [5.955, 4.635, 7.521], [7.999, 0.382, 10.388], [7.538, 8.729, 9.97], [9.311, 5.067, 0.521], [7.09, 8.142, 6.269], [7.771, 3.051, 9.87], [6.023, 7.01, 8.511], [6.525, 10.599, 8.064], [3.937, 3.794, 5.77], [1.129, 0.396, 3.518], [11.135, 2.737, 2.559], [2.613, 9.423, 4.231], [9.535, 4.629, 3.659], [0.367, 6.573, 3.214], [9.29, 9.271, 7.679], [1.641, 7.321, 10.741], [6.948, 0.218, 5.642], [4.618, 6.202, 11.034], [5.871, 2.003, 7.504], [5.543, 1.194, 9.976], [4.002, 8.543, 1.444], [4.417, 10.812, 3.161], [3.539, 4.834, 2.309], [4.096, 1.136, 5.516], [8.002, 2.486, 4.641], [7.899, 3.012, 1.885], [10.176, 7.329, 0.631], [0.32, 0.048, 8.01], [7.158, 5.324, 5.061], [10.316, 6.749, 9.303], [0.658, 5.027, 1.257], [3.316, 10.846, 0.139], [7.303, 6.051, 10.806], [11.07, 5.828, 6.489], [8.975, 10.174, 5.281], [10.21, 1.241, 5.752], [5.756, 3.962, 0.358], [1.703, 9.891, 9.664], [2.381, 5.085, 7.614], [2.32, 7.072, 4.808], [1.865, 11.151, 5.974], [7.111, 9.71, 3.398], [9.5, 0.361, 3.324]], "Ta": [[3.947, 4.535, 0.519], [3.825, 8.126, 5.506], [1.951, 3.783, 8.768], [2.903, 0.27, 4.234], [5.947, 7.349, 10.246], [10.365, 1.831, 7.575], [7.642, 4.038, 0.367], [0.156, 4.517, 3.042], [2.121, 10.373, 7.753], [0.273, 6.022, 10.866], [7.792, 9.73, 6.822], [5.35, 9.354, 2.52], [7.615, 4.002, 3.697], [0.242, 0.324, 10.14], [7.681, 10.005, 0.201], [8.928, 9.472, 3.435], [6.616, 6.146, 6.692], [3.781, 3.665, 3.905], [8.371, 6.738, 1.344], [7.19, 1.467, 9.023], [10.045, 5.379, 7.882], [1.249, 8.154, 3.456], [3.688, 1.24, 10.3], [5.316, 0.286, 6.662], [2.877, 8.911, 11.091]], "Zn": [[10.899, 9.165, 0.802], [9.51, 8.427, 9.302], [0.078, 10.857, 5.155], [1.711, 5.473, 5.839]]}}, "structure_relaxed_by_dft": {"cubic_cell_side_angstrom": 11.117, "positions_angstrom": {"Al": [[10.928, 1.017, 2.473], [4.758, 3.455, 7.339], [8.581, 0.872, 4.863]], "O": [[3.692, 0.198, 8.164], [3.738, 2.969, 8.744], [2.296, 4.691, 10.481], [0.127, 4.516, 9.354], [10.196, 9.842, 10.26], [6.85, 8.061, 1.136], [3.104, 2.056, 3.304], [4.347, 8.637, 9.984], [0.921, 2.699, 7.464], [9.11, 9.7, 1.503], [8.828, 7.56, 3.009], [1.665, 4.3, 4.255], [4.964, 8.124, 3.914], [10.927, 9.093, 4.09], [2.481, 8.67, 7.008], [4.742, 6.679, 6.18], [6.135, 10.491, 0.996], [8.498, 0.949, 7.653], [0.136, 0.438, 0.85], [1.464, 8.86, 1.665], [3.571, 2.585, 0.425], [8.355, 6.124, 7.532], [7.299, 5.408, 2.182], [1.784, 1.57, 9.758], [5.573, 3.624, 3.568], [4.675, 9.717, 6.129], [10.237, 1.647, 9.501], [9.494, 3.52, 7.478], [5.954, 4.657, 7.577], [8.006, 0.394, 10.359], [7.526, 8.698, 9.938], [9.245, 5.01, 0.537], [7.073, 8.149, 6.288], [7.719, 3.051, 9.817], [5.978, 7.034, 8.49], [6.491, 10.598, 8.068], [3.94, 3.781, 5.794], [1.129, 0.355, 3.455], [11.074, 2.718, 2.592], [2.632, 9.386, 4.22], [9.463, 4.635, 3.647], [0.382, 6.54, 3.186], [9.311, 9.23, 7.662], [1.667, 7.31, 10.704], [6.922, 0.222, 5.618], [4.541, 6.201, 10.967], [5.865, 2.028, 7.483], [5.534, 1.194, 9.966], [4.019, 8.487, 1.425], [4.41, 10.78, 3.091], [3.506, 4.863, 2.326], [4.122, 1.152, 5.434], [7.952, 2.469, 4.607], [7.818, 2.974, 1.876], [10.172, 7.246, 0.618], [0.321, 0.043, 7.946], [7.118, 5.308, 5.07], [10.355, 6.69, 9.269], [0.608, 4.974, 1.273], [3.285, 10.834, 0.16], [7.251, 6.036, 10.778], [11.022, 5.795, 6.433], [8.96, 10.142, 5.279], [10.183, 1.246, 5.679], [5.671, 3.966, 0.37], [1.691, 9.873, 9.621], [2.377, 5.042, 7.617], [2.342, 7.027, 4.774], [1.9, 0.02, 5.925], [7.105, 9.671, 3.407], [9.456, 0.335, 3.282]], "Ta": [[3.876, 4.55, 0.531], [3.828, 8.111, 5.484], [1.921, 3.711, 8.742], [2.915, 0.279, 4.163], [5.896, 7.361, 10.229], [10.321, 1.813, 7.509], [7.565, 4.015, 0.367], [0.126, 4.497, 3.072], [2.124, 10.346, 7.698], [0.36, 5.926, 10.791], [7.799, 9.735, 6.843], [5.381, 9.303, 2.485], [7.539, 3.996, 3.683], [0.236, 0.295, 10.092], [7.707, 9.968, 0.216], [8.923, 9.393, 3.452], [6.596, 6.155, 6.695], [3.729, 3.669, 3.928], [8.361, 6.691, 1.32], [7.175, 1.443, 8.987], [10.01, 5.338, 7.837], [1.278, 8.114, 3.444], [3.675, 1.259, 10.263], [5.298, 0.316, 6.635], [2.865, 8.905, 11.058]], "Zn": [[10.89, 9.064, 0.777], [9.472, 8.332, 9.27], [0.105, 10.807, 5.137], [1.733, 5.467, 5.855]]}}, "run_times": ["melt and quench on the learned potential PET-MAD-S 1.6 (with VASP's single points, to correct its pressure), 6 runs (100 to 103 atoms): 7,276 to 7,961 s each on 4 vCPUs (AMD EPYC).", "r²SCAN+rVV10 relaxation in VASP, 6 runs (100 to 103 atoms): 1,325 to 5,354 s each on 16 vCPUs (AMD EPYC, Intel Xeon).", "r²SCAN response to a field in VASP, 4 runs (100 to 103 atoms): 1,957 to 3,595 s each on 16 vCPUs (AMD EPYC, Intel Xeon).", "r²SCAN response to a field in VASP (again, by damped steps, as the Born charges had missed their sum rule) (103 atoms): 3,928 s on 16 vCPUs (AMD EPYC).", "r²SCAN+rVV10 force constants in VASP, 4 runs (100 to 103 atoms): 977 to 1,886 s each on 16 vCPUs (AMD EPYC, Intel Xeon).", "r²SCAN+rVV10 elastic constants in VASP, 6 runs (100 to 103 atoms): 1,956 to 2,800 s each on 16 vCPUs (AMD EPYC, Intel Xeon).", "HSE06 levels in VASP, 4 runs (100 to 103 atoms): 305 to 512 s each on 16 vCPUs (AMD EPYC).", "r²SCAN optical spectrum in VASP, 4 runs (100 to 103 atoms): 920 to 1,219 s each on 16 vCPUs (AMD EPYC)."]}